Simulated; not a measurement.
{"formula": "HgPuCl6", "space_group": "C2/m", "property": "band gap", "method": {"name": "HSE06, without phonons or spin–orbit coupling", "program": "dft", "known_error": "We have no test on such magnets, and in our tests on four magnetic dioxides of actinides HSE06 missed the measured gap by 0.3 eV on average."}, "notes": ["The least direct gap is taken within one spin.", "HSE06's band edges were sought on its k-mesh, at points where the ground state's bands lie at or near their edges, and where its own levels pointed to a narrower gap. So a place that symmetry doesn't fix is usually taken from those bands, and is only rough.", "Spin–orbit coupling, which is left out, splits a partly filled f shell, and may change this gap markedly.", "Coordinates of k are in the reciprocal axes of the conventional cell.", "The remaining notes are on the crystal's structure and ground state.", "A partly filled 5f shell has several states in r²SCAN, and a calculation can end in one that is up to 0.1 eV per atom above the lowest, with another gap and another ranking of the magnetic orders.", "r²SCAN puts the filled 5f levels of plutonium too high and the empty ones too low, so the real gap may be much wider than r²SCAN's, as it was by 1.5 to 2 eV in our tests of three dioxides.", "r²SCAN+rVV10 can choose the wrong magnetic order, or give one to a crystal that really has none."], "caution": "The crystal's structure or ground state is in some doubt; see the notes after the results.", "values": {"band_gap_eV": 2.19, "gap_type": "indirect", "valence_top_at": "zone-boundary point k = (0, 1, 0)", "conduction_bottom_at": "near k = (0.46, 0, −0.54)", "least_direct_gap_eV": 2.24, "least_direct_gap_at": "near k = (0.46, 0, −0.54)", "band_gap_with_spin_orbit_eV": null}, "structure": {"cell": {"a": 6.58, "b": 10.872, "c": 6.57, "beta": 108.75}, "sites": [["Hg", "2a", 0, 0, 0], ["Pu", "2d", 0, 0.5, 0.5], ["Cl", "4i", 0.2586, 0, 0.7376], ["Cl", "8j", 0.2498, 0.1656, 0.2476]], "relaxed_in": "r²SCAN+rVV10", "starting_structure": "a calculated one from the Alexandria database"}, "ground_state": {"method": "r²SCAN+rVV10", "program": "dft", "energy_above_hull_meV_per_atom": 61, "band_gap_eV": 1.06, "band_gap_with_spin_orbit_eV": 1.1, "magnetic_order": "ferromagnetic", "kind_of_order_is_decided_in_this_method": false}, "notes_on_the_results": {"notes": ["Both edges belong to the majority spin.", "HSE06 with spin–orbit coupling isn't set up here for magnets. The change that the coupling makes in r²SCAN+rVV10 would leave a gap of 2.23 eV, but what it does to this partly filled shell there needn't hold in HSE06.", "The remaining notes are on the crystal's structure and ground state.", "The ground state's moments on plutonium are the spins alone, without the orbital moments that spin–orbit coupling brings. The real moments on plutonium, and their order, may be quite different, or they may vanish.", "The magnetic order is undecided, since the lowest states are too close to rank with confidence."]}, "run_times": {"this_property": ["HSE06 single point with band energies, 2 runs (8 atoms, 36 k-points, bands at 5 k-points, spin-polarised): 2.5 to 2.6 min each on 16 vCPUs (Intel Xeon).", "PBEsol+U single point, 2 runs (8 atoms, 18 k-points, spin-polarised): 12 to 14 s each on 4 vCPUs (Intel Xeon).", "PBEsol+U search for the lowest filling of the orbitals (8 atoms, 18 k-points, spin-polarised, light settings): 43 s on 4 vCPUs (Intel Xeon).", "Together these used 88 vCPU-minutes."]}}